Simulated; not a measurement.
{"series": "Wet etching by H₂O₂, as an oxidant, with no further water molecules: Si(SiH₃)–SiH₃, with H or F on the centre", "what_changes": "the number of F groups on the centre", "about": "These values are gathered from the members' own records, and the series may have further members that aren't given here. A pair of members is compared in the methods that have both. The methods disagree on it if two put it in opposite orders, each by more than any stated margin, and it's otherwise too close to tell if one is within that margin. Signs are counted likewise. A percentage is null where the mean size is within the margin. Agreement between methods doesn't show that they're right.", "quantities": [{"quantity": "the free-energy barrier at 25 °C, in kJ/mol, as the largest rise from the separate reactants, their complex or an intermediate", "methods_and_checks": ["Each cluster is a free molecule, whose name gives the bond that breaks after a dash, or as atoms 1 and 2 of its SMILES, and one step's rate isn't a film's etch rate. The functionals' values are def2-TZVPD single points by PySCF 2.15.1, in SMD water unless another continuum is named, on B3LYP-D4's structures, which a learned potential proposed, and with B3LYP-D4's vibrations. Any CCSD(T) is Psi4 1.11's DLPNO, with MP2's correction to the basis limit and ωB97M-V's solvation. The separate reactants are the cluster alone, and the etchant with its waters, each at 1 mol/L but for water, which is pure. Every method's barrier is along the path whose top is the lowest found by ωB97M-V, though it may start from a minimum beside that path, and every method's highest free energy is on that same path, which needn't be the lowest by the other methods. These calculations missed their check against measurements. ωB97M-V's barriers are 13 kJ/mol (17%) off on average for molecules in water, and order 49 of 53 clearly different pairs rightly, but its differences are about as far off as the measured ones are large. Against films' etch rates it's 27 kJ/mol (30%) off for Si, Ge and their compounds, and 44 (54%) too low for metals' oxides. It orders only 24 of 35 clear pairs of films rightly, and wrongly makes nitride faster than silica in dilute HF, and Ge slower than Si in H₂O₂.", "In our oxidations by peroxides, ωB97M-V is on average 14 kJ/mol (about 12% of the barrier) above CCSD(T) at 100 highest saddles whose O–O is over 1.7 Å, by up to 49, but on average level with it at 292 shorter ones. So a barrier with a long O–O is probably too high, and its choice between two mechanisms with unlike O–O lengths is unreliable.", "The products' complex is the lowest oxidised form that was found, which may lie further steps beyond the last saddle."], "members": [{"member": "SiH₂(SiH₃)–SiH₃", "note": "Oxidation in one step. Its record lists a doubt.", "ωB97M-V": 158.2, "LC-ωPBE-D3(BJ)": 172.1, "ωB97M-V in C-PCM": 169.2}, {"member": "Si(SiH₃)F₂–SiH₃", "note": "Oxidation in one step. Its record lists a doubt.", "ωB97M-V": 137.4, "PBE0-D3(BJ)": 112.4, "r²SCAN-D4": 64.9, "LC-ωPBE-D3(BJ)": 165.8, "CCSD(T)": 115.6, "ωB97M-V in C-PCM": 138.4}]}, {"quantity": "the path's highest free energy above the separate reactants at 25 °C, in kJ/mol", "methods_and_checks": ["Each cluster is a free molecule, whose name gives the bond that breaks after a dash, or as atoms 1 and 2 of its SMILES, and one step's rate isn't a film's etch rate. The functionals' values are def2-TZVPD single points by PySCF 2.15.1, in SMD water unless another continuum is named, on B3LYP-D4's structures, which a learned potential proposed, and with B3LYP-D4's vibrations. Any CCSD(T) is Psi4 1.11's DLPNO, with MP2's correction to the basis limit and ωB97M-V's solvation. The separate reactants are the cluster alone, and the etchant with its waters, each at 1 mol/L but for water, which is pure. Every method's barrier is along the path whose top is the lowest found by ωB97M-V, though it may start from a minimum beside that path, and every method's highest free energy is on that same path, which needn't be the lowest by the other methods. These calculations missed their check against measurements. ωB97M-V's barriers are 13 kJ/mol (17%) off on average for molecules in water, and order 49 of 53 clearly different pairs rightly, but its differences are about as far off as the measured ones are large. Against films' etch rates it's 27 kJ/mol (30%) off for Si, Ge and their compounds, and 44 (54%) too low for metals' oxides. It orders only 24 of 35 clear pairs of films rightly, and wrongly makes nitride faster than silica in dilute HF, and Ge slower than Si in H₂O₂.", "In our oxidations by peroxides, ωB97M-V is on average 14 kJ/mol (about 12% of the barrier) above CCSD(T) at 100 highest saddles whose O–O is over 1.7 Å, by up to 49, but on average level with it at 292 shorter ones. So a barrier with a long O–O is probably too high, and its choice between two mechanisms with unlike O–O lengths is unreliable.", "The products' complex is the lowest oxidised form that was found, which may lie further steps beyond the last saddle."], "members": [{"member": "SiH₂(SiH₃)–SiH₃", "ωB97M-V": 158.2, "LC-ωPBE-D3(BJ)": 172.1, "ωB97M-V in C-PCM": 169.2}, {"member": "Si(SiH₃)F₂–SiH₃", "ωB97M-V": 137.4, "PBE0-D3(BJ)": 112.4, "r²SCAN-D4": 64.9, "LC-ωPBE-D3(BJ)": 165.8, "CCSD(T)": 115.6, "ωB97M-V in C-PCM": 138.4}]}, {"quantity": "the free energy of the whole reaction with the neutral reagent, between separate molecules with no explicit water at 25 °C, in kJ/mol", "methods_and_checks": ["Each cluster is a free molecule, whose name gives the bond that breaks after a dash, or as atoms 1 and 2 of its SMILES, and one step's rate isn't a film's etch rate. The functionals' values are def2-TZVPD single points by PySCF 2.15.1, in SMD water unless another continuum is named, on B3LYP-D4's structures, which a learned potential proposed, and with B3LYP-D4's vibrations. Any CCSD(T) is Psi4 1.11's DLPNO, with MP2's correction to the basis limit and ωB97M-V's solvation. The separate reactants are the cluster alone, and the etchant with its waters, each at 1 mol/L but for water, which is pure.", "Against eight measured equilibria, ωB97M-V's net reactions are 28 kJ/mol (109%) too favourable for the four in which HF replaces a borate's OH, and 6 (47%) off on average for the rest."], "members": [{"member": "SiH₂(SiH₃)–SiH₃", "ωB97M-V": -490.0, "PBE0-D3(BJ)": -463.2, "r²SCAN-D4": -476.5, "LC-ωPBE-D3(BJ)": -479.0, "CCSD(T)": -498.5, "ωB97M-V in C-PCM": -492.0}, {"member": "Si(SiH₃)F₂–SiH₃", "ωB97M-V": -549.8, "PBE0-D3(BJ)": -523.6, "r²SCAN-D4": -539.0, "LC-ωPBE-D3(BJ)": -538.9, "CCSD(T)": -560.7, "ωB97M-V in C-PCM": -552.3}], "agreement": {"margin": 4.0, "all methods": {"on_each_member's_sign": {"agree": 2, "disagree": 0}, "on_each_pair's_order": {"agree": 1, "disagree": 0}}, "PBE0-D3(BJ) against ωB97M-V": {"on_each_member's_sign": {"agree": 2, "disagree": 0}, "on_each_pair's_order": {"agree": 1, "disagree": 0}, "mean_difference": 26.5, "mean_absolute_difference_as_percent_of_the_mean_size": 5.1, "mean_absolute_difference_in_changes_between_members_as_percent_of_their_mean_size": 1.0}, "r²SCAN-D4 against ωB97M-V": {"on_each_member's_sign": {"agree": 2, "disagree": 0}, "on_each_pair's_order": {"agree": 1, "disagree": 0}, "mean_difference": 12.1, "mean_absolute_difference_as_percent_of_the_mean_size": 2.3, "mean_absolute_difference_in_changes_between_members_as_percent_of_their_mean_size": 4.5}, "LC-ωPBE-D3(BJ) against ωB97M-V": {"on_each_member's_sign": {"agree": 2, "disagree": 0}, "on_each_pair's_order": {"agree": 1, "disagree": 0}, "mean_difference": 10.9, "mean_absolute_difference_as_percent_of_the_mean_size": 2.1, "mean_absolute_difference_in_changes_between_members_as_percent_of_their_mean_size": 0.2}, "CCSD(T) against ωB97M-V": {"on_each_member's_sign": {"agree": 2, "disagree": 0}, "on_each_pair's_order": {"agree": 1, "disagree": 0}, "mean_difference": -9.7, "mean_absolute_difference_as_percent_of_the_mean_size": 1.9, "mean_absolute_difference_in_changes_between_members_as_percent_of_their_mean_size": 4.0}, "ωB97M-V in C-PCM against ωB97M-V": {"on_each_member's_sign": {"agree": 2, "disagree": 0}, "on_each_pair's_order": {"agree": 1, "disagree": 0}, "mean_difference": -2.25, "mean_absolute_difference_as_percent_of_the_mean_size": 0.4, "mean_absolute_difference_in_changes_between_members_as_percent_of_their_mean_size": 0.8}}}]}